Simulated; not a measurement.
{"formula": "Pt3Si", "space_group": "C2/m", "property": "optical response and colour of a metal", "method": {"name": "r²SCAN", "program": "dft", "known_error": "In our tests on 21 metals, its reflectance near 633 nm missed the measured one by 4 percentage points in the median, but by 19 to 28 in copper, TiN and AuAl₂, and in an earlier test by 38 in VN."}, "notes": ["The spectrum is that of independent particles, without local fields or spin–orbit coupling. The free electrons' damping isn't calculated, but taken as 0.1 eV. The transitions between bands are smeared by 0.1 eV, and their lifetimes, which would smooth peaks and dips, are left out.", "A reflectance is a flat surface's at normal incidence, and the colour is that of its mirror reflection in daylight. They and ε are means over polarisations. The film is free-standing and has that mean ε, and the sunlight is AM1.5G. The sphere is far smaller than the wavelength, and a value for a range is a mean over photon energy.", "The lowest plasmon is taken as the first energy at which ε₁ rises through zero with an ε₂ under 2, or under 5 if that zero is sharp. The strongest peak of energy loss can lie far higher. Over 8 eV ε₁ often grazes zero, so the plasmon can be many eV wide, and another zero could have counted. Its energy hasn't been tested against measurement."], "structure": {"cell": {"a": 7.685, "b": 7.859, "c": 5.39, "beta": 132.98}, "sites": [["Pt", "4g", 0, 0.1827, 0], ["Pt", "4h", 0, 0.2741, 0.5], ["Pt", "4i", 0.2848, 0, 0.6418], ["Si", "4i", 0.2879, 0, 0.0793]], "relaxed_in": "r²SCAN", "starting_structure": "a calculated one from the Materials Project"}, "values": {"unscreened_plasma_energy_of_free_electrons_eV": 2.38, "least_unscreened_plasma_energy_over_polarisations_eV": 2.03, "polarisation_of_plasmon_and_onset": "in the direction in which the crystal conducts best", "lowest_plasmon_eV": 18.81, "interband_onset_eV": null, "reflectance_percent": {"450 nm": 51, "550 nm": 56, "633 nm": 56, "650 nm": 56}, "permittivity_at_633_nm": {"ε1": 4.9, "ε2": 29}, "interband_ε2": {"0.5 eV": 60, "0.75 eV": 46, "1 eV": 35, "1.25 eV": 31, "1.5 eV": 30, "2 eV": 28, "3 eV": 16, "5 eV": 9.1}, "colour_CIELAB": {"L*": 80, "a*": -1, "b*": 4, "C*": 5}, "sunlight_absorbed_by_an_opaque_piece_percent": 43, "daylight_through_a_10_nm_film_percent": 18, "width_of_hyperbolic_range_eV": 0.0, "absorption_of_a_small_sphere_in_water_um2_per_um3": {"400 to 700 nm": 13, "700 to 1350 nm": 4.0}, "mean_interband_ε2_from_800_to_2500_nm": 39}, "ground_state": {"method": "r²SCAN", "program": "dft", "energy_above_hull_meV_per_atom": 72, "magnetic_order": "none"}, "notes_on_the_results": {"notes": ["The free electrons' plasma energy is 2.38 eV (2.7 at 21° from c, 2.4 along b and 2.0 at 22° from a). The plasmon is given for light polarised in the direction in which the crystal conducts best. That polarisation's ε₁ first rises through zero at 0.30 eV, but with an ε₂ of 118 that is too damped to count as a plasmon. The lowest zero that is sharp, or has little loss, is the plasmon at 18.81 eV.", "For light polarised in the direction in which the crystal conducts best, the ε₂ of the transitions between bands is already over 1 at 0.3 eV, the lowest energy that is looked at, so no onset is given. A clear window, in which it stays under 1 just above the plasmon, is looked for only where the plasmon lies under 5 eV.", "At 633 nm, depending on the polarisation, the reflectance runs from 52 to 61%, a contrast of 9 points.", "The absorption of a small sphere of it in water has no strong, clear peak between 0.5 and 5 eV, but rises to 52 μm² per μm³ by 5 eV. The sphere's plasmon needs ε₁ near −3.5 and a small ε₂.", "From 4.21 eV to 7.73 eV, ε₁ is negative for one polarisation and positive for another, and that is the widest of several such stretches. But to count as hyperbolic it has to be larger in size than ε₂ in both, and no such range is 0.05 eV wide. Within that stretch it comes nearest at 6.88 eV, where ε is −0.59 + 7.0i along b and 0.66 + 7.2i at 3° from c."]}, "run_times": {"this_property": ["r²SCAN single point with independent-particle optics (8 atoms, 8×8×8 k-mesh, 67 empty bands): 74 min on 4 vCPUs (AMD EPYC)."]}}